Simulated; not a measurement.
{"formula": "Ba2CaPbF8", "space_group": "I4/mmm", "property": "spin–orbit splittings at the band edges", "method": {"name": "r²SCAN with spin–orbit coupling", "program": "dft", "known_error": "In our tests on 11 semiconductors with no atom heavier than tellurium, r²SCAN's split-off energies were typically 5% under the measured ones (in Carrier and Wei, arXiv:cond-mat/0403409), while its gaps are usually too narrow, and its spin splittings have had only one test against measurement (Sakano et al., arXiv:1205.3005)."}, "notes": ["The bands, and so the gap, were made self-consistent with spin–orbit coupling, with no atom moved.", "The crystal has an inversion, which with time reversal keeps every level twofold, so no band's spins are split.", "Coordinates of k are in the reciprocal axes of the conventional cell.", "The remaining notes are on the crystal's structure and ground state.", "Without spin–orbit coupling, the gap in r²SCAN of a halide of Tl or Pb is typically about 10% too narrow.", "With spin–orbit coupling a gap in r²SCAN is usually too narrow, so it needn't be nearer the real one than the gap without."], "values": {"r²SCAN_gap_without_the_coupling_eV": 5.17, "r²SCAN_gap_with_the_coupling_eV": 4.81, "valence_top_at": "zone-boundary point k = (0.5, 0.5, 0.5)", "conduction_bottom_at": "zone-boundary point k = (0, 0, 1)", "valence_spin_splitting_meV": 0, "valence_spin_splitting_coefficient_α_eV_Å": 0, "conduction_spin_splitting_meV": 0, "conduction_spin_splitting_coefficient_α_eV_Å": 0}, "structure": {"cell": {"a": 5.925, "c": 11.941}, "sites": [["Ba", "4d", 0, 0.5, 0.25], ["Ca", "2a", 0, 0, 0], ["Pb", "2b", 0, 0, 0.5], ["F", "16m", 0.2395, 0.2395, 0.1154]], "relaxed_in": "r²SCAN", "starting_structure": "a calculated one, made by putting other elements into a structure from the Materials Project or the Crystallography Open Database and relaxing it with the learned potential PET-OMat"}, "ground_state": {"method": "r²SCAN", "program": "dft", "energy_above_hull_meV_per_atom": 35, "magnetic_order": "none"}, "notes_on_the_results": {"notes": ["Without the coupling, neither edge is a threefold level that lies clear of the other bands, so no split-off energy is given."]}, "run_times": {"this_property": ["r²SCAN+SOC single point with band energies (12 atoms, 75 k-points, with a search for the band edges over many further k-points): 25 s on 16 vCPUs (Intel Xeon)."]}}